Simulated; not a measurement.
{"formula": "C11H14Ag2I3NS2", "space_group": "P-1", "property": "orbital make-up of the electronic states", "method": {"name": "r²SCAN+rVV10, with Löwdin's projections of the states", "program": "our DFT code", "known_error": "In our tests on 61 crystals, our DFT code and VASP agreed within 0.05 eV on a centre and 1 point on a share nine times in ten, but another choice of orbitals often changes a share by 10 to 60% of itself, and typically moves a centre by 0.1 eV, or by 0.3 for an early metal's d and 0.7 for a metal's p."}, "notes": ["Our DFT code projects the states on free atoms' orbitals, made orthogonal by Löwdin's method, and our own script averages over energy, so counts and shares are approximate.", "A shell's centre is the mean energy of the middle 80% of its filled states, over all its element's atoms, and its marks are the means around their 10% and 90% points. Its count includes its share of the bonds, so a formally empty shell has one too.", "What a shell has below the lowest energy that is counted, as in the 2s bands of N, O and F, is left out, so its count can be short.", "Energies are from the valence-band top, and states are counted down to −12 eV. A shell may have gaps between its marks, so its centre is a mean and needn't be a level. Weight in a distant band can pull a mark far out, and the centre too.", "The shares of the highest filled and the lowest empty state are means over any states that are degenerate with them. Those within 0.3 eV can differ, since a flatter band nearby can outweigh that state.", "The rest of the states lies in shells that aren't named, such as most elements' outer s, or in no orbital, as between the atoms. Most metals' empty p shells aren't projected on, so their neighbours' counts and shares take in part of that weight.", "These states are calculated without spin–orbit coupling, which would split I 5p.", "The remaining notes are on the crystal's structure and ground state.", "r²SCAN+rVV10 puts Cu's and Ag's filled d levels too high, so such a compound's gap is typically 0.6 to 1.1 eV too narrow, and can close.", "With spin–orbit coupling a gap in r²SCAN+rVV10 is usually too narrow, so it needn't be nearer the real one than the gap without."], "caution": "The crystal's structure or ground state is in some doubt; see the notes after the results.", "structure": {"cell": {"a": 8.026, "b": 9.475, "c": 12.316, "alpha": 104.21, "beta": 99.93, "gamma": 91.82}, "sites": [["Ag", "2i", 0.0912, 0.4582, 0.0978], ["Ag", "2i", 0.2743, 0.5251, 0.918], ["C", "2i", 0.143, 0.1765, 0.477], ["C", "2i", 0.1564, 0.0562, 0.3876], ["C", "2i", 0.2095, 0.1793, 0.5894], ["C", "2i", 0.2381, 0.9357, 0.4075], ["C", "2i", 0.2534, 0.5877, 0.4557], ["C", "2i", 0.267, 0.0324, 0.0836], ["C", "2i", 0.2906, 0.0583, 0.6098], ["C", "2i", 0.3059, 0.9386, 0.52], ["C", "2i", 0.4091, 0.1525, 0.1136], ["C", "2i", 0.413, 0.6896, 0.4813], ["C", "2i", 0.4438, 0.8624, 0.6719], ["N", "2i", 0.3933, 0.8305, 0.5584], ["H", "2i", 0.0789, 0.2688, 0.4576], ["H", "2i", 0.101, 0.0566, 0.301], ["H", "2i", 0.1447, 0.6354, 0.416], ["H", "2i", 0.1489, 0.077, 0.1032], ["H", "2i", 0.1982, 0.2716, 0.6591], ["H", "2i", 0.246, 0.8424, 0.3375], ["H", "2i", 0.2252, 0.5638, 0.5333], ["H", "2i", 0.2449, 0.9815, -0.008], ["H", "2i", 0.269, 0.4859, 0.395], ["H", "2i", 0.2951, 0.9465, 0.1275], ["H", "2i", 0.3764, 0.2377, 0.0694], ["H", "2i", 0.4431, 0.7119, 0.4038], ["H", "2i", 0.4762, 0.3554, 0.4788], ["H", "2i", 0.4691, 0.8843, 0.906], ["S", "2i", 0.3851, 0.0289, 0.7397], ["S", "2i", 0.4491, 0.2558, 0.2625], ["I", "2i", 0.0661, 0.2502, 0.8775], ["I", "2i", 0.0922, 0.6867, 0.781], ["I", "2i", 0.4262, 0.5934, 0.1589]], "relaxed_in": "r²SCAN+rVV10", "starting_structure": "a measured one from the Crystallography Open Database"}, "values": {"filled_shells": {"Ag 4d": {"electrons_per_atom": 9.9, "centre_eV": -2.87, "lower_mark_eV": -3.9, "upper_mark_eV": -1.1}, "C 2p": {"electrons_per_atom": 2.8, "centre_eV": -5.67, "lower_mark_eV": -9.3, "upper_mark_eV": -2.5}, "N 2p": {"electrons_per_atom": 2.6, "centre_eV": -6.46, "lower_mark_eV": -9.8, "upper_mark_eV": -2.1}, "H 1s": {"electrons_per_atom": 0.6, "centre_eV": -5.81, "lower_mark_eV": -9.8, "upper_mark_eV": -3.9}, "S 3p": {"electrons_per_atom": 3.7, "centre_eV": -4.41, "lower_mark_eV": -8.3, "upper_mark_eV": -1.4}, "I 5p": {"electrons_per_atom": 5.5, "centre_eV": -1.5, "lower_mark_eV": -3.7, "upper_mark_eV": -0.2}}, "shares_within_0.3_eV_of_the_valence_band_top_percent": {"I 5p": 73, "Ag 4d": 24, "C 2p": 1, "the rest": 2}, "shares_within_0.3_eV_of_the_conduction_band_bottom_percent": {"C 2p": 57, "S 3p": 23, "N 2p": 10, "H 1s": 1, "I 5p": 1, "the rest": 7}, "shares_of_the_highest_filled_state_percent": {"I 5p": 75, "Ag 4d": 22, "S 3p": 1, "the rest": 1}, "shares_of_the_lowest_empty_state_percent": {"C 2p": 55, "S 3p": 24, "N 2p": 11, "H 1s": 1, "the rest": 8}}, "ground_state": {"method": "r²SCAN+rVV10", "program": "our DFT code", "energy_above_hull_meV_per_atom": 116, "magnetic_order": "none"}, "notes_on_the_results": {"notes": ["The remaining notes are on the crystal's structure and ground state.", "The ground state's band edges weren't searched for again with spin–orbit coupling, so its gap with that may be too wide."]}, "run_times": {"this_property": ["Our DFT code, r²SCAN+rVV10 single point with density of states (66 atoms, 36 k-points, 210-point k-mesh for the density of states): 4.0 min on 16 vCPUs (AMD EPYC)."]}}